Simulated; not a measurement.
{"property": "adsorption energy", "adsorbate": "Hf(OEt)4", "adsorbate_name": "tetraethoxohafnium", "adsorbate_formula": "C8H20HfO4", "surface": "Ru(0001), with a quarter layer of O in hcp hollows (2×2)", "series": ["Adsorption of compounds of Hf on Ru(0001), with a quarter layer of O in hcp hollows (2×2), changing the ligands", "Adsorption of Hf(OEt)4 on metals with adsorbed O, changing the metal, with its usual cover of O", "Adsorption of Hf(OEt)4 on the metals, nitrides and oxides that meet in selective deposition, changing the surface", "Adsorption of Hf(OEt)4 on Ru(0001), changing how the surface is ended"], "definition": "The energy of the slab with one adsorbate, less those of the relaxed clean slab and the free adsorbate, so that a negative one means binding. It has no zero-point, thermal or spin–orbit term.", "method": "Plane-wave PAW DFT, with a dipole correction and Gaussian smearing of 0.2 eV, extrapolated to none. r²SCAN+rVV10 relaxed the slabs at a cutoff of 570 eV with a shifted 2×2 mesh, and their energies are single points with a shifted 3×3 mesh. rev-vdW-DF2 and vdW-DF2 each relaxed the lowest structure and its references again, with no search of its own (so a looser form may be lower in it) and with the slab scaled to its own lattice, at 510 eV (570 for vdW-DF2). The free adsorbate is in a box, at Γ with 0.01 eV of smearing, relaxed from a conformer that the learned potential OrbMol chose. The DFT code's cutoffs are the middle of a smooth edge, and its single points have its search for lower electronic states. The slab's runs have no spin.", "slab": "The slab was cut from the bulk crystal, with 4 atomic layers. The lowest 2 are held at the bulk's places. Its pattern was then repeated in a wider cell. Its cell has 112 Ru and 7 O, and one adsorbate on one side, which is 0.57 per nm².", "search": "The learned potential PET-MAD with D3 and another learned potential proposed poses from 240 starts and 48 further moves. DFT took a few steps in 10 trials, and went on to relax 4. The search was for the whole molecule, and didn't look for its reactions, whose products may lie much lower. Starts were put in contact, so a barrier may lie between the gas and a structure here.", "known_errors": "This sort of face wasn't checked against measurements. On others r²SCAN+rVV10 mostly bound small adsorbates too strongly, with mean errors of 23% for atoms, radicals and CO on bare metals, 31% for other molecules there and 41% on bare conducting compounds. Against the RPA on its own structures, on Cu, Ru, Mo and TiN, r²SCAN+rVV10 bound molecules more strongly by 0.42 eV on average (44%, in 38 cases), and atoms and radicals by 0.45 eV (12%, in 17). rev-vdW-DF2 did so by 21% and 13%. In 70 random cases, two searches that were at least as thorough as this one differed by over 0.05 eV in five (by up to 1.2 eV, or about 50%), and in a sixth only one of them found a minimum with the molecule whole. So a lower structure is missed in a few per cent or more. In 25 cases, 1.3 to 2 times the area moved the energy by 0.02 eV on average (1%), and 0.19 at most. On ten metallic faces two more held layers moved CO's and O's energies by 0.06 eV on average (2%), and by 0.13 at most.", "notes": ["The energies count from a single molecule, but its vapour can be largely dimers or larger clusters, from which it would bind less strongly."], "adsorption_energy_eV": {"r²SCAN+rVV10": -3.24, "rev-vdW-DF2": -2.65, "vdW-DF2": -2.01}, "agreement": "The 3 functionals agree on the sign. They span 1.23 eV, or 38% of r²SCAN+rVV10's value.", "log10_of_the_desorption_rate_per_s": {"about": "Only an estimate, which takes the binding energy for the barrier. Its prefactor of 1e16 per second is assumed, and could be off by two or three powers of ten. Each 0.1 eV of error in the energy is about another, and r²SCAN+rVV10 mostly binds too strongly, so the true rate is probably higher, and may lie outside the range. A reaction may come first.", "150 °C": {"r²SCAN+rVV10": -23, "range_over_the_functionals": [-23, -8]}, "300 °C": {"r²SCAN+rVV10": -12, "range_over_the_functionals": [-12, -2]}}, "in_r²SCAN+rVV10": {"geometry": {"about": "A bond here is a distance within 0.4 Å of the sum of two covalent radii, or 0.3 Å with H.", "binding": "Its Hf is bonded to 1 O and 1 Ru of the surface; 2 of its O are each bonded to 1 Ru of the surface.", "bonds_to_the_surface": {"adsorbate Hf (which had bonds to 4 O) to surface Ru (which had 1 O among its neighbours)": {"ang": [2.79], "bond_index_ICOBI": [0.24]}, "adsorbate Hf (which had bonds to 4 O) to surface O (which had bonds to 3 Ru)": {"ang": [2.2], "bond_index_ICOBI": [0.41]}, "adsorbate O (which had bonds to 1 C and 1 Hf) to surface Ru": {"ang": [2.16, 2.18], "bond_index_ICOBI": [0.3, 0.29]}}, "height_of_its_lowest_O_over_the_outermost_O_ang": 0.93, "its_most_changed_bonds_free_and_adsorbed_ang": {"Hf–O": [[1.918, 2.156], [1.922, 2.152], [1.915, 1.925], [1.922, 1.931]], "C–O": [[1.397, 1.441], [1.397, 1.44], [1.398, 1.42], [1.398, 1.4]], "C–H": [[1.091, 1.114], [1.092, 1.094], [1.097, 1.099], [1.091, 1.089]]}, "largest_move_in_the_slab_but_for_H_ang": {"Ru": 0.17}, "shortest_distance_to_its_periodic_images_ang": 5.39}, "parts_of_the_energy_eV": {"straining_the_slab": 0.37, "straining_the_adsorbate": 1.86, "between_its_periodic_images_without_the_slab": 0.0, "joining_the_two_in_those_shapes": -5.47}, "rVV10's_term_within_the_whole_eV": -1.36, "bader_charges_e": {"net_on_the_adsorbate's_atoms": 0.12, "at_its_closest_bonds_before_and_after": {"surface Ru (which had 1 O among its neighbours)": [0.24, 0.04], "adsorbate Hf (which had bonds to 4 O)": [2.65, 2.58], "surface O (which had bonds to 3 Ru)": [-0.93, -1.07], "adsorbate O (which had bonds to 1 C and 1 Hf)": [-1.28, -1.17]}}, "dipole_of_the_free_adsorbate_debye": 0.96, "work_function_clean_and_covered_eV": [5.29, 4.56], "d_band_centre_of_the_clean_site_from_the_fermi_level_eV": {"Ru": -1.8}, "other_relaxed_structures": [{"binding": "Its Hf is bonded to 1 O and 2 Ru of the surface; 2 of its O are each bonded to 1 Ru of the surface.", "closest_bonds": ["adsorbate Hf (which had bonds to 4 O) to surface Ru (which had 1 O among its neighbours), 2.76 Å", "adsorbate Hf (which had bonds to 4 O) to surface O (which had bonds to 3 Ru), 2.22 Å"], "energy_from_the_same_zero_eV": -3.17}, {"binding": "Its Hf is bonded to 1 O of the surface; 2 of its O are each bonded to 1 Ru of the surface; 1 of its H is bonded to 1 Ru of the surface. Within the slab 1 Ru–O bond opened and 1 Ru–O bond formed.", "closest_bonds": ["adsorbate Hf (which had bonds to 4 O) to surface O (which had bonds to 3 Ru), 2.09 Å", "adsorbate O (which had bonds to 1 C and 1 Hf) to surface Ru (which had 1 O among its neighbours), 2.09 Å"], "energy_from_the_same_zero_eV": -3.11}], "structure": {"about": "In Å, from the slab's nearest atom, with z along the outward normal.", "cell_ang": [[14.271, 0.0, 0.0], [-7.136, 12.359, 0.0], [0.0, 0.0, 31.0]], "adsorbate": ["Hf -4.41 0.89 2.70", "C -7.73 2.34 4.02", "C -7.10 0.98 4.21", "O -5.68 1.04 4.14", "H -8.82 2.25 4.02", "H -7.45 3.03 4.82", "H -7.43 2.78 3.06", "H -7.37 0.56 5.19", "H -7.47 0.29 3.44", "C -0.39 -0.08 3.09", "C -1.34 0.75 3.94", "O -2.67 0.68 3.50", "H -0.34 0.38 2.08", "H -0.75 -1.11 2.99", "H 0.62 -0.08 3.50", "H -1.02 1.80 3.93", "H -1.30 0.39 4.98", "C -5.91 -2.46 3.88", "C -4.61 -2.18 3.15", "O -4.77 -1.16 2.15", "H -6.24 -1.58 4.43", "H -6.69 -2.75 3.17", "H -5.77 -3.28 4.58", "H -4.24 -3.09 2.66", "H -3.83 -1.85 3.85", "C -4.70 4.49 3.92", "C -3.58 3.87 3.12", "O -4.08 2.94 2.14", "H -5.41 4.99 3.26", "H -5.23 3.72 4.49", "H -4.30 5.23 4.61", "H -3.00 4.65 2.59", "H -2.87 3.34 3.77"], "nearest_atoms_of_the_slab": ["Ru 0.00 0.00 0.00", "Ru -4.09 3.48 0.05", "Ru -5.09 -1.71 0.06", "O -6.06 1.17 1.28", "O -7.14 -4.12 1.20", "O -2.03 -2.35 1.18", "O -5.10 6.47 1.21", "O -1.02 2.93 1.19", "Ru -4.54 0.88 -0.09", "Ru -3.11 -3.60 0.07", "Ru -1.55 4.50 0.07", "Ru -3.48 6.17 0.07", "Ru -2.09 1.70 0.05", "Ru -2.58 -0.80 0.05", "Ru -6.66 2.73 0.06", "Ru 0.61 2.64 0.07", "Ru -5.52 -4.44 0.08", "Ru -7.68 -2.56 0.08", "Ru -6.18 5.23 0.07", "Ru -0.41 -2.67 0.07", "Ru -7.20 -0.06 0.07", "O 3.06 -0.59 1.21", "Ru 2.53 0.97 0.07", "Ru -8.57 4.39 0.08", "Ru -9.17 1.77 -0.02", "Ru 1.99 -1.83 0.07", "O -10.19 4.71 1.21"]}}, "as_the_other_functionals_relaxed_it": {"rev-vdW-DF2": {"lattice_longer_by_percent": 0.5, "bond_from_its_Hf_to_Ru_ang": 2.81}, "vdW-DF2": {"lattice_longer_by_percent": 3.6, "binding": "Its Hf is bonded to 1 O of the surface; 2 of its O are each bonded to 1 Ru of the surface.", "bond_from_its_Hf_to_O_ang": 2.21}}, "orbital_levels_from_the_vacuum_eV": {"about": "An empty level within 1.2 eV of the vacuum is left out.", "r²SCAN+rVV10": {"free_adsorbate": {"highest_filled": -6.16}}}, "runs_below": "They are those on the slab with its adsorbate, and any that ran out of memory. The references' had like inputs, and are left out with their warnings. The first steps were stopped after six on purpose, which the DFT code can call a failure.", "run_times": ["relaxations with a learned potential, and not DFT (152 atoms): 65 s on one shared H100.", "search for poses with the learned potential PET-MAD-S 1.6.0 and D3 (152 atoms): 1,987 s on 16 vCPUs (AMD EPYC).", "r²SCAN+rVV10 first steps from several poses in the DFT code, 3 runs (152 atoms): 1,946 to 2,388 s each on 16 vCPUs (AMD EPYC, Intel Xeon).", "r²SCAN+rVV10 relaxation, 4 runs (152 atoms): 659 to 2,133 s each on 16 vCPUs (AMD EPYC).", "r²SCAN+rVV10 single point, 3 runs (152 atoms): 822 to 1,099 s each on 32 vCPUs (AMD EPYC).", "rev-vdW-DF2 relaxation (152 atoms): 584 s on 16 vCPUs (AMD EPYC).", "rev-vdW-DF2 single point (152 atoms): 275 s on 32 vCPUs (Intel Xeon).", "vdW-DF2 relaxation (152 atoms): 1,724 s on 16 vCPUs (Intel Xeon).", "vdW-DF2 single point (152 atoms): 243 s on 32 vCPUs (AMD EPYC)."]}